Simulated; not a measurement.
{"formula": "YOF", "space_group": "R-3m", "property": "a dopant's or impurity's charge states, levels and formation energy", "of": {"defect": "Ba on Y's site"}, "series": ["Guests on Y's site in YOF (R-3m)", "Ba on Y's site in different crystals"], "results": {"r²SCAN": {"method": {"name": "r²SCAN supercell at one k-point, searched from several starting structures in PBEsol, corrected for its size, and set against HSE06's band edges, with the energies of the states that are stable or nearly so from a larger supercell of 132 atoms", "program": "VASP 6.6.1 for the supercells and the alignment of the band edges, and our DFT code for the host's permittivities, gap in HSE06 and competing phases, with our own scripts for the search, the relaxations and the size correction", "known_error": "As it's run here, 23 levels of single acceptors were 0.20 eV from measured ones on average, or 48% of their mean depth, and mostly too deep. It gave no value for 1 more, which may be the harder ones. The tests of the method as it's run here weren't blind: the calculation, and our rules for which values count, were refined after results on those cases had been seen, though nothing was fitted to them. With earlier builds and no larger supercell, a blind test missed our pass mark on 15 acceptors, whose depths were 0.20 eV from measured ones on average (75% of the mean depth), and mostly too large. Localised holes have come out as much as 0.8 eV too deep, which for Zn in Ga₂O₃ was 108% of the measured depth. Formation energies were checked only for 8 interstitial 3d metals in Si, and were 0.43 eV (16%) from measured ones on average, and mostly too low.", "formation_energies": "They are VASP's, all lowered by 0.01 eV, which is our DFT code's difference from it on single points at a charge of −1, each with its own elements. That is because VASP's PAW files here are lighter."}, "values": {"host_band_gap_in_HSE06_eV": 6.64, "stable_charges": [1, 0, -1], "further_charges_may_be_stable": true, "transition_levels": [{"charges": "+1/0", "above_valence_band_eV": null, "below_conduction_band_eV": null}, {"charges": "0/-1", "rests_on": "the carrier's orbital in the distorted cell without it, which avoids self-interaction", "above_valence_band_eV": 1.51, "below_conduction_band_eV": 5.12, "kind": "hole localised at the defect"}], "formation_energy_with_fermi_level_at_valence_band_top_eV": {"+1": 1.86, "0": 2.86, "-1": 4.37}, "formation_energy_with_fermi_level_in_mid_gap_eV": 1.05, "growth_for_these_energies": {"favours_the_defect": "most", "chemical_potentials_from_elements_at_0_K_eV": {"Ba": -5.53, "Y": -8.04}, "in_equilibrium_with": ["O₂ gas at 1000 K and 1 bar", "solid Y₂O₃ from the Materials Project", "solid BaF₂ from the Materials Project"]}, "unpaired_electrons": {"+1": 0, "0": 1, "-1": 0}, "capture_of_a_carrier": {"charge_before": 0, "captures": "electron", "zero_phonon_line_eV": 5.12, "relaxation_energy_eV": 1.23, "mean_phonon_energy_meV": 43, "huang_rhys_factor": 28.9, "classical_barrier_to_nonradiative_capture_eV": 3.07, "emission_peak_if_radiative_eV": 3.89, "emission_width_at_300_K_eV": 0.66}}, "bader_charges": {"method": "Bader's partition of r²SCAN's density in our DFT code, on VASP's structures and spins, in units of e. They are usually much smaller than formal charges.", "by_the_cell's_charge": {"+1": {"guest": 1.61, "atom_that_it_replaces": 2.29, "nearest_neighbours": [{"element": "O", "count": 4, "mean_charge": -1.26, "in_the_perfect_crystal": -1.44}, {"element": "F", "count": 4, "mean_charge": -0.84, "in_the_perfect_crystal": -0.85}]}, "−1": {"guest": 1.58, "atom_that_it_replaces": 2.29, "nearest_neighbours": [{"element": "O", "count": 4, "mean_charge": -1.43, "in_the_perfect_crystal": -1.44}, {"element": "F", "count": 4, "mean_charge": -0.85, "in_the_perfect_crystal": -0.85}]}}}, "second_code": {"method": "Our DFT code repeated the stable states in r²SCAN as single points on VASP's structures and spins, with its own PAW files and its own energies of the elements. It then searched each for a lower electronic state, with the spin free and the atoms held. The structures, the band edges, any change in a larger supercell and any hydrogen-like estimate are taken from the first calculation, so those aren't checked. For a localised carrier only the closed shell at its structure was repeated, since its energy is taken from that.", "levels_above_valence_band": {"(0/−1)": {"VASP_eV": 1.51, "dft_eV": 1.51, "difference_as_percent_of_the_gap": -0.1}}, "formation_energy_from_the_elements_in_mid_gap": {"VASP_eV": 3.57, "dft_eV": 3.56, "difference_as_percent": -0.3}, "search_by_charge": {"+1": "It found no state more than 0.05 eV lower.", "−1": "It found no state more than 0.05 eV lower."}}}, "HSE06": {"method": {"name": "HSE06 supercell at one k-point, with the atoms relaxed from where r²SCAN left them after a search in PBEsol, and also from where the other hybrid did, and corrected for its size, with r²SCAN's changes of energy in a larger supercell of 132 atoms", "program": "Our DFT code, after the semilocal runs in VASP 6.6.1, with our own scripts for the search, the relaxations and the size correction", "known_error": "As it's run here, 22 levels of single acceptors were 0.12 eV from measured ones on average, or 29% of their mean depth. It gave no value for 2 more, which may be the harder ones. The tests of the method as it's run here weren't blind: the calculation, and our rules for which values count, were refined after results on those cases had been seen, though nothing was fitted to them. It usually binds a localised hole less deeply than the study in r²SCAN does."}, "values": {"host_band_gap_eV": 6.64, "stable_charges": [3, 2, 1, -1], "transition_levels": [{"charges": "+3/+2", "above_valence_band_eV": 0.32, "below_conduction_band_eV": 6.32}, {"charges": "+2/+1", "above_valence_band_eV": 0.7, "below_conduction_band_eV": 5.94}, {"charges": "+1/-1", "above_valence_band_eV": 1.43, "below_conduction_band_eV": 5.21}], "further_charges_may_be_stable": true}}, "DD-RSH-CAM": {"method": {"name": "DD-RSH-CAM supercell at one k-point, with the atoms relaxed from where r²SCAN left them after a search in PBEsol, and also from where the other hybrid did, and corrected for its size, with r²SCAN's changes of energy in a larger supercell of 132 atoms", "program": "Our DFT code, after the semilocal runs in VASP 6.6.1, with our own scripts for the search, the relaxations and the size correction", "known_error": "As it's run here, 20 levels of single acceptors were 0.53 eV from measured ones on average, or 122% of their mean depth, and mostly too deep. We count that as a miss. It gave no value for 4 more, which may be the harder ones. The tests of the method as it's run here weren't blind: the calculation, and our rules for which values count, were refined after results on those cases had been seen, though nothing was fitted to them. Localised holes have come out over 1 eV too deep, which for Li in MgO is over 150% of the measured depth."}, "values": {"host_band_gap_eV": 8.52, "stable_charges": [2, 1, -1], "further_charges_may_be_stable": true, "transition_levels": [{"charges": "+2/+1", "above_valence_band_eV": 1.94, "below_conduction_band_eV": 6.59}, {"charges": "+1/-1", "above_valence_band_eV": 2.71, "below_conduction_band_eV": 5.82}]}}}, "agreement": "The functionals r²SCAN, HSE06 and DD-RSH-CAM agree that this defect can turn positive (a donor level) or negative (an acceptor level), but not on its charges: in r²SCAN it is stable at a charge of +1, 0 and −1; in HSE06 at +3, +2, +1 and −1; in DD-RSH-CAM at +2, +1 and −1. A level counts here however deep it is, and needn't dope the crystal. In r²SCAN and DD-RSH-CAM a state at a disputed charge isn't counted, so that difference may not be real. Further charges may be stable in each. Of the levels that can be compared, (+2/+1) differs most: HSE06 and DD-RSH-CAM put it 11% and 23% of the way up their gaps, and differ by 12% of the gap. Levels that aren't settled in r²SCAN are left out of this comparison, and may differ more. These results aren't independent: the hybrids start from r²SCAN's structures and spins, or from each other's, and try no other charge, and r²SCAN takes HSE06's band edges.", "formation_energy_from_the_elements_in_mid_gap": {"about": "The guest comes from its element at 0 K, and any atom that it replaces returns to its own, so no compound limits their chemical potentials. The Fermi level is in the middle of HSE06's gap, and each method has its own lowest charge there. The elements have r²SCAN's structures and magnetic orders in each method, but for weak moments and moves worth under 0.05 eV, and any change that r²SCAN found in a larger supercell is added in each. Unless it's noted otherwise, the r²SCAN and rev-vdW-DF2 values are VASP's, shifted by our DFT code's difference from it on single points in r²SCAN. The HSE06 value comes from the same code and supercells as its levels, with no dispersion forces. The rev-vdW-DF2 value comes from single points in VASP on r²SCAN's structures and spins, at each charge within 0.5 eV of the lowest in r²SCAN. HSE06's and rev-vdW-DF2's formation energies haven't been checked against measurements. HSE06's value rests on elemental Y, and a hybrid is poorly suited to a metal with partly filled d bands.", "r²SCAN": {"program": "VASP, shifted towards our DFT code", "charge": -1, "energy_eV": 3.56}, "HSE06": {"program": "our DFT code", "charge": -1, "energy_eV": 3.63, "by_charge_with_fermi_level_at_valence_band_top_eV": {"+3": 3.07, "+2": 3.39, "+1": 4.09, "−1": 6.95}}, "rev-vdW-DF2": {"program": "VASP, shifted towards our DFT code", "charge": -1, "energy_eV": 3.22}, "agreement": {"on_the_sign": "they agree", "spread_eV": 0.41, "spread_as_percent_of_the_mean_size": 12}}, "explaining_quantities": {"about": "These are for the first supercell, and the charges that came out stable, except those whose energy is only an estimate. Each functional relaxes from the last one's structure, and stops once it's predicted to gain under 8 meV more (16 in r²SCAN, after its first step), so distances may be a few hundredths of an Å off its own minimum, or still the last one's. One k-point can split bonds that should be equal, by as much as 6% for a soft centre in a narrow gap, and so a splitting of that size doesn't show a real distortion. A guest's move off its site may be false too. Orbitals are Kohn–Sham ones at the supercell's one k-point, which misses the band edges, and count from that functional's own valence-band top with no correction for the cell's charge, so they aren't transition levels. The nearest atoms needn't all be bonded.", "host_band_edges_on_r²SCAN's_structure_with_the_mean_potentials_aligned": {"r²SCAN": {"valence_band_top_eV": 0.0, "conduction_band_bottom_eV": 5.5}, "HSE06": {"valence_band_top_eV": -0.74, "conduction_band_bottom_eV": 5.89}}, "host_static_permittivity_in_r²SCAN_principal_values": [11.8, 12.6, 12.6], "r²SCAN": {"moments_and_shares": "within VASP's atomic spheres", "nearest_atoms_of_the_replaced_atom_Å": {"O": [2.26, 2.26, 2.26, 2.27], "F": [2.42, 2.43, 2.43, 2.43]}, "by_charge": {"+1": {"nearest_atoms_Å": {"O": [2.5, 2.53, 2.6, 2.68], "F": [2.55, 2.6, 2.6, 2.63]}, "guest_off_its_site_Å": 0.14, "largest_move_of_a_host_atom_Å": 1.35, "the_cell's_moment_μB": 0, "highest_filled_orbital": {"eV": 0.21, "percent_on_the_guest": 3}, "lowest_empty_orbital": {"eV": 4.38, "percent_on_the_guest": 4}}, "0": {"nearest_atoms_Å": {"F": [2.49, 2.56, 2.57, 2.57], "O": [2.52, 2.53, 2.53, 2.54]}, "guest_off_its_site_Å": 0.14, "largest_move_of_a_host_atom_Å": 0.24, "percent_of_the_trapped_carrier_on_the_guest": 6}, "-1": {"no_atom_moved_in_this_functional": true, "nearest_atoms_Å": {"O": [2.52, 2.52, 2.52, 2.57], "F": [2.52, 2.57, 2.58, 2.58]}, "guest_off_its_site_Å": 0.14, "largest_move_of_a_host_atom_Å": 0.24, "the_cell's_moment_μB": 0, "highest_filled_orbital": {"eV": 0.18, "percent_on_the_guest": 3}, "lowest_empty_orbital": {"eV": 5.62, "percent_on_the_guest": 1}}}}, "HSE06": {"moments_and_shares": "Hirshfeld's and Voronoi's, in our DFT code", "nearest_atoms_of_the_replaced_atom_Å": {"O": [2.26, 2.26, 2.26, 2.26], "F": [2.43, 2.43, 2.43, 2.43]}, "by_charge": {"+3": {"nearest_atoms_Å": {"O": [2.48, 2.56, 2.59, 2.77], "F": [2.54, 2.55, 2.58, 2.63]}, "guest_off_its_site_Å": 0.03, "largest_move_of_a_host_atom_Å": 1.12, "the_cell's_moment_μB": 2, "moment_on_the_guest_μB": 0.02, "highest_filled_orbital": {"eV": 0.08, "percent_on_the_guest": 3}, "lowest_empty_orbital": {"eV": 2.04, "percent_on_the_guest": 1}}, "+2": {"nearest_atoms_Å": {"O": [2.48, 2.59, 2.62, 2.68], "F": [2.56, 2.57, 2.59, 2.61]}, "guest_off_its_site_Å": 0.16, "largest_move_of_a_host_atom_Å": 1.33, "the_cell's_moment_μB": 1, "moment_on_the_guest_μB": 0.02, "highest_filled_orbital": {"eV": 0.12, "percent_on_the_guest": 2}, "lowest_empty_orbital": {"eV": 2.6, "percent_on_the_guest": 2}}, "+1": {"nearest_atoms_Å": {"O": [2.49, 2.52, 2.59, 2.72], "F": [2.55, 2.59, 2.6, 2.61]}, "guest_off_its_site_Å": 0.1, "largest_move_of_a_host_atom_Å": 1.36, "the_cell's_moment_μB": 0, "highest_filled_orbital": {"eV": 0.18, "percent_on_the_guest": 3}, "lowest_empty_orbital": {"eV": 6.31, "percent_on_the_guest": 6}}, "-1": {"no_atom_moved_in_this_functional": true, "nearest_atoms_Å": {"O": [2.52, 2.52, 2.52, 2.56], "F": [2.54, 2.58, 2.58, 2.59]}, "guest_off_its_site_Å": 0.14, "largest_move_of_a_host_atom_Å": 0.24, "the_cell's_moment_μB": 0, "highest_filled_orbital": {"eV": 0.18, "percent_on_the_guest": 3}, "lowest_empty_orbital": {"eV": 6.75, "percent_on_the_guest": 2}}}}, "DD-RSH-CAM": {"moments_and_shares": "Hirshfeld's and Voronoi's, in our DFT code", "nearest_atoms_of_the_replaced_atom_Å": {"O": [2.26, 2.26, 2.26, 2.26], "F": [2.43, 2.43, 2.43, 2.43]}, "by_charge": {"+3": {"is_settled": false, "nearest_atoms_Å": {"O": [2.48, 2.57, 2.6, 2.8], "F": [2.54, 2.55, 2.58, 2.65]}, "guest_off_its_site_Å": 0.03, "largest_move_of_a_host_atom_Å": 1.14, "the_cell's_moment_μB": 2, "moment_on_the_guest_μB": 0.02, "highest_filled_orbital": {"eV": 0.07, "percent_on_the_guest": 4}, "lowest_empty_orbital": {"eV": 4.8, "percent_on_the_guest": 1}}, "+2": {"nearest_atoms_Å": {"O": [2.46, 2.56, 2.59, 2.68], "F": [2.55, 2.58, 2.6, 2.61]}, "guest_off_its_site_Å": 0.17, "largest_move_of_a_host_atom_Å": 1.27, "the_cell's_moment_μB": 1, "moment_on_the_guest_μB": 0.04, "highest_filled_orbital": {"eV": 0.06, "percent_on_the_guest": 2}, "lowest_empty_orbital": {"eV": 4.72, "percent_on_the_guest": 5}}, "+1": {"nearest_atoms_Å": {"O": [2.49, 2.54, 2.59, 2.74], "F": [2.57, 2.61, 2.61, 2.62]}, "guest_off_its_site_Å": 0.1, "largest_move_of_a_host_atom_Å": 1.38, "the_cell's_moment_μB": 0, "highest_filled_orbital": {"eV": 0.2, "percent_on_the_guest": 4}, "lowest_empty_orbital": {"eV": 8.55, "percent_on_the_guest": 10}}, "-1": {"nearest_atoms_Å": {"O": [2.53, 2.54, 2.54, 2.56], "F": [2.56, 2.59, 2.59, 2.6]}, "guest_off_its_site_Å": 0.13, "largest_move_of_a_host_atom_Å": 0.26, "the_cell's_moment_μB": 0, "highest_filled_orbital": {"eV": 0.14, "percent_on_the_guest": 3}, "lowest_empty_orbital": {"eV": 8.61, "percent_on_the_guest": 3}}}}}, "structure": {"host": {"relaxed_in": "r²SCAN", "relaxed_by": "our DFT code", "cell": {"a": 3.796, "c": 18.899}, "sites": [["Y", "6c", 0, 0, 0.2415], ["O", "6c", 0, 0, 0.1213], ["F", "6c", 0, 0, 0.3695]], "starting_structure": "a measured one from the Crystallography Open Database"}, "defect_in_r²SCAN": {"supercell_vectors_Å": [[7.592, -6.575, 0.0], [-7.592, -2.192, 6.3], [-1.898, -7.671, -6.3]], "the_16_nearest_atoms_from_the_guest_by_charge_Å": {"+1": [["O", -2.06, 1.29, -0.61], ["O", 2.09, 1.29, -0.61], ["F", 2.01, -1.14, 1.08], ["O", 0.07, 0.24, -2.58], ["F", 0.03, 0.15, 2.59], ["F", -2.03, -1.13, 1.17], ["F", 0.03, 2.39, 1.11], ["O", -1.09, -2.06, -1.32], ["Y", -1.91, 1.25, -2.84], ["Y", 0.13, -1.92, -3.13], ["Y", 1.99, 1.29, -2.86], ["Y", -3.78, 0.08, -0.01], ["F", 0.03, -3.71, 0.77], ["Y", 3.83, 0.13, 0.01], ["Y", -1.82, 3.41, 0.0], ["Y", 2.14, -3.25, 0.11]], "0": [["F", 0.0, 0.0, 2.49], ["O", 0.0, -0.02, -2.52], ["O", -2.07, 1.2, -0.8], ["O", 2.08, 1.2, -0.79], ["O", -0.01, -2.42, -0.78], ["F", 2.05, -1.18, 0.98], ["F", -2.06, -1.17, 0.98], ["F", -0.01, 2.37, 1.0], ["Y", 0.0, -2.35, -2.99], ["Y", -2.02, 1.17, -3.01], ["Y", 2.02, 1.18, -3.0], ["Y", -3.82, 0.0, -0.16], ["Y", 3.82, 0.01, -0.14], ["Y", 1.9, 3.32, -0.16], ["Y", -1.92, -3.31, -0.14], ["Y", -1.91, 3.32, -0.16]], "-1": [["O", -2.09, 1.2, -0.74], ["O", 2.09, 1.21, -0.74], ["O", 0.0, -2.41, -0.75], ["F", -0.01, 0.01, 2.52], ["O", 0.01, -0.01, -2.57], ["F", 2.06, -1.19, 0.99], ["F", -2.07, -1.18, 1.0], ["F", -0.01, 2.38, 1.01], ["Y", -1.9, 1.1, -2.97], ["Y", 1.91, 1.11, -2.97], ["Y", 0.01, -2.21, -2.97], ["Y", 3.82, 0.0, -0.14], ["Y", -1.91, -3.31, -0.14], ["Y", -3.82, 0.0, -0.15], ["Y", 1.91, 3.32, -0.14], ["Y", -1.92, 3.31, -0.15]]}}}, "notes": {"on all the methods": ["Charges from +3 to −1 were calculated, in a supercell of 66 atoms whose images lie 10.0 Å apart. There, at one mean-value k-point, away from Γ, VASP relaxed 80 defect structures with PBEsol, and then, with r²SCAN, the best at each charge that the defect held. A relaxation stops, often at its first step in the second functional, once it is predicted to gain under 4 meV more in the first or 8 meV in the second (16 after its first step), and that gain is counted. One that runs out of steps may have up to 50 meV left. The size correction (after Kumagai and Oba) uses a static permittivity of 11.8 to 12.6 by axis. Of the structures in PBEsol, 40 began from random distortions, at charges of +3, +2, +1 and −1, and 21 of these came to no usable end. Where PBEsol left other forms near the best there, the lowest few were relaxed in r²SCAN too. Last, six in PBEsol began from the best structure of a nearby charge, which led to a lower state at a charge of +1. That stage, with its finds carried to nearby charges, lowered the first supercell's own state by 0.78 eV at +1.", "At a charge of +1 at least one starting structure didn't settle, or moved atoms too far out for this cell, and is left out.", "This Ba has no valence electron left to give once the defect's charge is −1, so at +1 the further holes are on the host's atoms.", "Only the nearest neighbours are listed, so longer bonds may be left out.", "Every value leaves out spin–orbit coupling, which in r²SCAN hardly changes the host's gap.", "The host was relaxed with its symmetry kept. On a coarser k-mesh that both codes took, VASP's gap with the supercell's PAW files differs from our DFT code's in HSE06 by −0.002 eV (+0.0%), and in DD-RSH-CAM by +0.013 eV (+0.2%).", "DD-RSH-CAM's share of exact exchange comes from the electronic permittivity in r²SCAN, and wasn't made self-consistent. Fitted to the screening in the random-phase approximation on r²SCAN's bands, its inverse range is 1.47 Å⁻¹.", "The search can still miss a lower structure. In 91 settled defects of a random sample, twelve further random starting structures at each charge that they held lowered the least energy at some Fermi level by over 0.1 eV in 11, in r²SCAN's first supercell. The median of those falls was 0.4 eV (17% of the gap), and the largest 1.9 eV. Counting unstable charges too, 27 of 424 states fell by over 0.1 eV. This record's values include no such further random structures.", "To scale any error here, 0.1 eV is 1.5% of this crystal's gap in HSE06. The tests and other runs of ours that the methods' notes cite mostly used earlier builds of the programs."], "on r²SCAN": ["Aligned by the mean electrostatic potential, HSE06's valence-band top lies 0.74 eV below r²SCAN's, and its conduction-band bottom 0.39 eV above r²SCAN's, whose gap is 5.50 eV with the supercell's settings. Unless it is said below, a deep level stays put while those edges move, so its depth changes by that edge's shift.", "With r²SCAN, VASP also relaxed the states that are stable or nearly so in a larger supercell, of 132 atoms whose images lie 12.8 Å apart, and corrected them likewise. That changed their energies by +0.11 eV at +1, −0.04 eV at 0 with the hole trapped, −0.03 eV at 0 with the hole trapped in another way and −0.06 eV at −1. The results include those changes, while the structures and the relaxation that follows a capture are the first cell's. Any other charge takes the change of the nearest one that was repeated without a trapped carrier. Counting from the valence-band top, the first cell alone gave (+1/0) unsettled at 1.15 eV; (0/−1) at 1.54 eV.", "The level (+1/0) isn't settled, since if the localised hole comes out too deep, it comes out too near the valence band. The crossing (+1/−1) doesn't depend on that, and lies 1.26 eV above the valence-band top. At the level (0/−1) the hole is localised on a single O (one with 1 Ba and 3 Y neighbours). Its energy is taken from the orbital that it empties, in the distorted cell with that orbital filled, since r²SCAN would spread it out, and moves with the valence-band top from r²SCAN to HSE06.", "At a charge of −1, it has 4 O at 2.52 to 2.57 Å and 4 F at 2.52 to 2.58 Å, where Y had 4 O at 2.26 Å and 4 F at 2.43 Å. At a charge of +1, it has 4 O at 2.50 to 2.68 Å and 4 F at 2.55 to 2.63 Å, where Y had 4 O at 2.26 Å and 4 F at 2.43 Å, and one O atom has moved 1.4 Å off its site, and two O have formed a bond of 1.50 Å. At a charge of 0 the defect has the localised hole. 79% of its orbital is on one O. The O's 3 bonds to Y, of 2.24 Å, lengthen by 0.15 Å, and its bond to Ba, of 2.57 Å, shortens by 0.04 Å.", "At a charge of 0 the defect can capture an electron from the conduction-band bottom, which frees 5.12 eV. The atoms then move, by 2.7 amu^½ Å in mass-weighted distance, and give 1.23 eV to phonons, so the emission peaks at 3.89 eV. Of that relaxation, 0.42 eV is the correction for the cell's size, mostly for the ions' polarisation beyond it. The motion and its forces are only those within the cell. By the forces that set off that motion, the phonons' mean energy is 43 meV, and so the Huang–Rhys factor is 29. That makes the band 0.54 eV wide at half its height in the cold, and 0.66 eV at 300 K. The two states' parabolas cross 3.1 eV up, which is the classical barrier to capture without light. Any error in HSE06's gap passes into these energies. Stiff modes rule the phonons' mean energy, so the Huang–Rhys factor is a lower bound. The electron is taken from its band's edge, though by this method it first traps itself in this crystal, by perhaps 0.66 eV, which would lower the zero-phonon line by as much. In our tests of an earlier version of this method in GaN, emission peaks were 0.15 to 0.9 eV too low, or 4 to 26% of its gap.", "These further numbers aren't settled. States at a charge of +3 and +2 aren't counted, since this method can't put a further, loosely held hole on the same footing as the trapped first one. If they are counted, then by r²SCAN's own states, at +3, +2, +1, 0 and −1, without the trapped one, (+3/+2) lies 0.45 eV above the valence-band top, and (+2/+1) lies 0.59 eV above the valence-band top.", "By this method a hole also traps itself in the perfect crystal, by 0.97 eV, so no more than the rest of its depth binds it to the defect.", "These numbers aren't settled, and are only for information. Counted from the valence-band top, the runs put the level (+1/0) at 1.00 eV.", "F₂ and O₂ are taken as no richer than at 1000 K and 1 bar, and all else is at 0 K. With the Fermi level less than 2.27 eV below the conduction-band bottom its energy is below zero, so it would form until it had pushed the Fermi level back.", "The charge 0 is stable by only 0.26 eV, which is within this method's error, so it may not be stable at all. HSE06 often makes so wide a gap too narrow, by a few tenths of an eV or, in the widest, by over 2 eV, so levels may lie further from one edge or both than is given, and one just inside the true gap may be missed. The edges' error also passes into the formation energies of charged states, and of those with a shallow or localised carrier.", "The chemical potentials rest on energies at 0 K in r²SCAN, by our DFT code, of the elements, the host and any competing phases, each relaxed within its symmetry and searched for lower magnetic states in small cells. Those phases were picked from lists of known and predicted crystals by earlier calculations and learned potentials' estimates, so one may have been missed. Unmeasured cells that seem to be only the host with a little of the guest weren't counted.", "Between the charges +1 and −1 this Ba's Bader charge changes by only 0.03 e, so the carriers that make that difference probably lie mostly on the host's atoms."], "on HSE06": ["Our DFT code then relaxed the perfect cell and seven of the defect's structures in HSE06, on the same lattice. The perfect cell's atoms moved by up to 0.01 Å, which gained 0.02 eV, and the defect's structures were given the same moves beforehand. The valence-band top and the gap of 6.64 eV are HSE06's by our DFT code for the crystal's own cell, whose atoms were relaxed likewise, but on a k-mesh and with its symmetry kept. That hardly changed the gap.", "At each structure's end our DFT code searched for a lower electronic state, with the net spin free. The atoms were held in that search, so it can miss a state that is lower only once they have moved. For the states that count it found none more than 0.03 eV lower.", "At a charge of +2 the defect was also relaxed from the structure and spin that it has in DD-RSH-CAM, which gave the state that counts, whose gain on relaxing is from there.", "With r²SCAN, VASP also relaxed the states that are stable or nearly so in a larger supercell, of 132 atoms whose images lie 12.8 Å apart, and corrected them likewise. That changed their energies by +0.11 eV at +1, −0.04 eV at 0 and −0.06 eV at −1. HSE06 wasn't run in that cell, and its energies at those charges are given the same changes. Any other charge takes the change of the nearest one that was repeated without a trapped carrier. Where its own hole is spread and not trapped, that state takes the change of the one without it.", "As the Fermi level rises through the gap, the defect's charge goes from +3 to +2, then +1, then −1. (+3/+2) lies 0.32 eV above the valence-band top and 6.32 eV below the conduction-band bottom. (+2/+1) lies 0.70 eV above the valence-band top and 5.94 eV below the conduction-band bottom. (+1/−1) lies 1.43 eV above the valence-band top and 5.21 eV below the conduction-band bottom. It takes more than one electron at once (negative U), and there the charge 0 lies 0.42 eV higher.", "Counting from the valence-band top, the study from r²SCAN's energies, in the same gap, has (+1/0) unsettled at 1.00 eV; (0/−1) at 1.52 eV. That study's energy at a charge of 0 isn't plain r²SCAN's, whose self-interaction tends to spread a carrier. The trapped hole's energy is taken from its orbital, as calculated in the same structure without that carrier.", "At a charge of −1, it has 4 O at 2.52 to 2.56 Å and 4 F at 2.54 to 2.59 Å, where Y had 4 O at 2.26 Å and 4 F at 2.43 Å. At a charge of +1, it has 4 O at 2.49 to 2.72 Å and 4 F at 2.55 to 2.61 Å, where Y had 4 O at 2.26 Å and 4 F at 2.43 Å, and one O atom has moved 1.4 Å off its site, and two O have formed a bond of 1.48 Å. At a charge of +2, with one unpaired electron and 92% of the atoms' spin on two O, it has 4 O at 2.48 to 2.68 Å and 4 F at 2.56 to 2.61 Å, where Y had 4 O at 2.26 Å and 4 F at 2.43 Å, and one O atom has moved 1.3 Å off its site, and two O have formed a bond of 1.46 Å. At a charge of +3, with two unpaired electrons and 91% of the atoms' spin on four O, it has 4 O at 2.48 to 2.77 Å and 4 F at 2.54 to 2.63 Å, where Y had 4 O at 2.26 Å and 4 F at 2.43 Å, and one O atom has moved 1.1 Å off its site, and two O have formed a bond of 1.31 Å.", "The defect's own relaxation in HSE06 gained 0.25 eV at +3, 0.17 eV at +2, 0.04 eV at +1, 0.48 eV at 0 and 0.00 eV at −1. With self-interaction taken out, the study in r²SCAN traps a hole 1.52 eV from the valence-band top, at a charge of 0. Methods can differ by half an eV or more on such a carrier, even on one structure.", "The following capture's numbers are only for information, and aren't settled, since one of its two states isn't counted as stable. At a charge of 0 the defect can capture an electron from the conduction-band bottom, which frees 5.63 eV. The atoms then move, by 2.9 amu^½ Å in mass-weighted distance, and give 1.73 eV to phonons, so the emission peaks at 3.90 eV. Of that relaxation, 0.41 eV is the correction for the cell's size, mostly for the ions' polarisation beyond it. The motion and its forces are only those within the cell. By the forces that set off that motion, the phonons' mean energy is 54 meV, and so the Huang–Rhys factor is 32. That makes the band 0.72 eV wide at half its height in the cold, and 0.82 eV at 300 K. The two states' parabolas cross 2.2 eV up, which is the classical barrier to capture without light. Any error in HSE06's gap passes into these energies. This capture is at the level (0/−1), 1.01 eV above the valence-band top and 5.63 eV below the conduction-band bottom. That isn't among the levels above, since the state at a charge of 0 misses being stable by 0.42 eV where it comes nearest. In that state, with one unpaired electron and 91% of the atoms' spin on two O, it has 4 O at 2.50 to 2.59 Å and 4 F at 2.55 to 2.59 Å, where Y had 4 O at 2.26 Å and 4 F at 2.43 Å.", "HSE06 often makes so wide a gap too narrow, by a few tenths of an eV or, in the widest, by over 2 eV, so levels may lie further from one edge or both than is given, and one just inside the true gap may be missed.", "The search didn't go past a charge of +3, at which two O are bonded to each other. Such a state can often take a further hole, so a higher charge may be stable.", "The search can miss holes that are trapped on separate anions, and the hybrid was given a further start for them only where its notes say so, on one choice of atoms. So a state with several holes may lie lower than any here, by some tenths of an eV or more, which would move or add levels on the valence band's side."], "on DD-RSH-CAM": ["Our DFT code then relaxed the perfect cell and eight of the defect's structures in DD-RSH-CAM, on the same lattice. The perfect cell's atoms moved by up to 0.01 Å, which gained 0.02 eV, and the defect's structures were given the same moves beforehand. The valence-band top and the gap of 8.52 eV are DD-RSH-CAM's by our DFT code for the crystal's own cell, whose atoms were relaxed likewise, but on a k-mesh and with its symmetry kept. That hardly changed the gap. DD-RSH-CAM's share of exact exchange falls from 100% at short range to 31% at long range, which is the inverse of the crystal's electronic permittivity, and is half way between at 0.3 Å.", "At a charge of +3 the last holes include some on the host's atoms, up to 4.2 Å from the guest. Their level of 1.63 eV is hardly deeper, if at all, than that of a hole in the perfect crystal, which we estimate at 1.93 eV. So that charge isn't counted. Whether a charge more positive than +2 is stable isn't known.", "At each structure's end our DFT code searched for a lower electronic state, with the net spin free. The atoms were held in that search, so it can miss a state that is lower only once they have moved. For the states that count it found none more than 0.03 eV lower.", "At a charge of +2 the defect was also relaxed from the structure and spin that it has in HSE06, which gave no clearly lower state that it holds tightly. At a charge of 0 the defect was also relaxed from the structure and spin that it has in HSE06, which gave no clearly lower state that it holds tightly.", "With r²SCAN, VASP also relaxed the states that are stable or nearly so in a larger supercell, of 132 atoms whose images lie 12.8 Å apart, and corrected them likewise. That changed their energies by +0.11 eV at +1, −0.04 eV at 0 and −0.06 eV at −1. DD-RSH-CAM wasn't run in that cell, and its energies at those charges are given the same changes. Any other charge takes the change of the nearest one that was repeated without a trapped carrier. Where its own hole is spread and not trapped, that state takes the change of the one without it.", "As the Fermi level rises through the gap, the defect's charge seems to go from +3 to +2, then +1, then −1. (+3/+2) isn't settled, and came out 1.63 eV above the valence-band top and 6.89 eV below the conduction-band bottom. (+2/+1) lies 1.94 eV above the valence-band top and 6.59 eV below the conduction-band bottom. (+1/−1) lies 2.71 eV above the valence-band top and 5.82 eV below the conduction-band bottom. It takes more than one electron at once (negative U), and there the charge 0 lies 0.23 eV higher.", "Counting from the valence-band top, the study from r²SCAN's energies, in HSE06's gap of 6.6 eV, has (+1/0) unsettled at 1.00 eV; (0/−1) at 1.52 eV. That puts (0/−1) 5.12 eV below HSE06's conduction-band bottom. That study's energy at a charge of 0 isn't plain r²SCAN's, whose self-interaction tends to spread a carrier. The trapped hole's energy is taken from its orbital, as calculated in the same structure without that carrier.", "At a charge of −1, it has 4 O at 2.53 to 2.56 Å and 4 F at 2.56 to 2.60 Å, where Y had 4 O at 2.26 Å and 4 F at 2.43 Å. At a charge of +1, it has 4 O at 2.49 to 2.74 Å and 4 F at 2.57 to 2.62 Å, where Y had 4 O at 2.26 Å and 4 F at 2.43 Å, and one O atom has moved 1.4 Å off its site, and two O have formed a bond of 1.45 Å. At a charge of +2, with one unpaired electron and 83% of the atoms' spin on one O, it has 4 O at 2.46 to 2.68 Å and 4 F at 2.55 to 2.61 Å, where Y had 4 O at 2.26 Å and 4 F at 2.43 Å, and one O atom has moved 1.3 Å off its site, and two O have formed a bond of 1.43 Å. At a charge of +3, with two unpaired electrons and 94% of the atoms' spin on four O, it has 4 O at 2.48 to 2.80 Å and 4 F at 2.54 to 2.65 Å, where Y had 4 O at 2.26 Å and 4 F at 2.43 Å, and one O atom has moved 1.1 Å off its site, and two O have formed a bond of 1.28 Å.", "The defect's own relaxation in DD-RSH-CAM gained 0.45 eV at +3, 0.85 eV at +2, 0.09 eV at +1, 0.03 eV at 0 and 0.01 eV at −1. With self-interaction taken out, the study in r²SCAN traps a hole 1.52 eV from the valence-band top, at a charge of 0. Methods can differ by half an eV or more on such a carrier, even on one structure.", "The following capture's numbers are only for information, and aren't settled, since one of its two states isn't counted as stable. At a charge of 0 the defect can capture an electron from the conduction-band bottom, which frees 6.04 eV. The atoms then move, by 3.1 amu^½ Å in mass-weighted distance, and give 1.54 eV to phonons, so the emission peaks at 4.50 eV. Of that relaxation, 0.46 eV is the correction for the cell's size, mostly for the ions' polarisation beyond it. The motion and its forces are only those within the cell. By the forces that set off that motion, the phonons' mean energy is 43 meV, and so the Huang–Rhys factor is 36. That makes the band 0.61 eV wide at half its height in the cold, and 0.74 eV at 300 K. The two states' parabolas cross 3.3 eV up, which is the classical barrier to capture without light. Any error in DD-RSH-CAM's gap passes into these energies. This capture is at the level (0/−1), 2.48 eV above the valence-band top and 6.04 eV below the conduction-band bottom. That isn't among the levels above, since the state at a charge of 0 misses being stable by 0.23 eV where it comes nearest. In that state, with one unpaired electron and 88% of the atoms' spin on one O, it has 4 F at 2.49 to 2.57 Å and 4 O at 2.54 Å, where Y had 4 O at 2.26 Å and 4 F at 2.43 Å.", "In our tests on oxides of Zn, Cd or main-group metals, DD-RSH-CAM's gap was usually wider than the measured one, in nine of them by 0.7 eV on average. So this gap may be too wide, and levels may lie nearer one edge or both than is given.", "The search can miss holes that are trapped on separate anions, and the hybrid was given a further start for them only where its notes say so, on one choice of atoms. So a state with several holes may lie lower than any here, by some tenths of an eV or more, which would move or add levels on the valence band's side."]}, "run_times": ["HSE06 single point, with a search for lower states, in our DFT code, 2 runs (66 atoms): 101 to 251 s each on 8 vCPUs (AMD EPYC).", "HSE06 relaxation, with a search for lower states, in our DFT code, 8 runs (66 atoms): 174 to 1,806 s each on 8 vCPUs (AMD EPYC, Intel Xeon).", "HSE06 band edges of the host in our DFT code (6 atoms): 12 s on 16 vCPUs (AMD EPYC).", "HSE06 relaxation of the host's own cell in our DFT code (6 atoms): 43 s on 8 vCPUs (AMD EPYC).", "HSE06 band edges of the host in our DFT code (6 atoms): 22 s on 8 vCPUs (AMD EPYC).", "DD-RSH-CAM single point, with a search for lower states, in our DFT code, 2 runs (66 atoms): 204 to 415 s each on 8 vCPUs (AMD EPYC).", "DD-RSH-CAM relaxation, with a search for lower states, in our DFT code, 9 runs (66 atoms): 368 to 4,473 s each on 8 vCPUs (AMD EPYC, Intel Xeon).", "DD-RSH-CAM band edges of the host in our DFT code (6 atoms): 27 s on 16 vCPUs (AMD EPYC).", "DD-RSH-CAM relaxation of the host's own cell in our DFT code (6 atoms): 59 s on 8 vCPUs (AMD EPYC).", "DD-RSH-CAM band edges of the host in our DFT code (6 atoms): 104 s on 8 vCPUs (Intel Xeon).", "HSE06 single point of a reference in our DFT code, 2 runs (1 to 2 atoms): 19 to 32 s each on 8 vCPUs (AMD EPYC).", "r²SCAN single point, with a search for lower states, in our DFT code, 4 runs (66 atoms): 31 to 56 s each on 8 vCPUs (AMD EPYC).", "r²SCAN single point of a reference in our DFT code, 2 runs (1 to 2 atoms): 5 to 7 s each on 8 vCPUs (AMD EPYC)."]}